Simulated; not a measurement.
{"material": "Ni₂In₃ on GaN(000-1)", "family": "contacts to nitride semiconductors", "design": {"semiconductor": "GaN", "face": "(000-1)", "contact": "Ni2In3"}, "name": "Ni₂In₃ on GaN(000-1)", "semiconductor": "GaN", "semiconductor_face": "(000-1)", "contact": "Ni2In3", "contact_structure": "relaxed from COD 1538148", "contact_space_group": "P-3m1", "spin": "none, so any magnetic order is left out", "terminating_element": null, "segregated_element": null, "method": "Periodic cells of alternating semiconductor and contact, each with two interfaces and its own orientation of the contact, which takes the strain. The learned potential PET-MAD chose each cell's endings and arrangement. Our DFT code then relaxed all but the semiconductor's middle in r²SCAN (PAW, 480 eV). A barrier joins r²SCAN's Fermi level to the bulk's HSE06 band edges through the electrostatic potential in that middle, with spin–orbit coupling in the valence edge. It is the named face's, and the interface energy is the mean of that face's and the opposite one's. The interface energy is against the bulk semiconductor and the strained contact, whose strain energy is the learned potential's, at the chemical potentials given, which are in the middle of any range that is left free, and against the pure element for any added atoms. That with no reservoir has each cell at the potentials that favour it least, of those that the two crystals allow. A relaxation has settled once its forces are under 0.12 eV/Å and the next step promises under 0.03 eV, or once they are under 0.35 eV/Å and two steps have gained under 0.03 eV.", "check_against_measurements": {"summary": "This method failed its comparison with measurements on such contacts. Against published electron barriers of 13 contacts on GaN and AlN, it was 1.16 eV off (root mean square), though studies of n-type and p-type layers differ by more than that among themselves. Within one study, the difference between two contacts was 1.00 eV off, which is worse than the 0.42 eV of predicting none. AlGaN₂, BN, most compounds and interface energies are unchecked. That comparison came before the search was made to favour stoichiometric faces, and a rerun of most of its cases was still worse than predicting none. The calculated gaps of GaN and AlN are 3.15 and 5.61 eV, against a measured 3.43 (Liu et al., MRS Proceedings) and 6.02 (Physical Review B 82, 075208, 2010). So these values are this method's, and aren't known to be a real contact's.", "properties": {}}, "notes": ["on this polar face the barrier is rough, as the potential's slope in the semiconductor's middle is followed in a straight line to the face", "every interface is clean and at 0 K; the search lets the outer 3 to 4 Å of each crystal mix, which for a reactive metal can take up most or all of the contact, as that may be only 11 Å thick", "the search is short and can miss the lowest arrangement, and the barriers have no image lowering or band bending", "the k-mesh is shifted to leave out the zone's centre, so states at a band's very edge aren't sampled; a negative barrier means that the Fermi level lies in the band, and its size is rough", "VASP supplied the band edges' small steps from the k-mesh to the true extrema, and the spin–orbit shift", "in choosing the cells, any more or less N than a stoichiometric face has was priced at whichever end of the semiconductor's range of chemical potentials favours it least", "the search could add or remove outer atoms, so the element that meets the contact needn't be the one that usually ends this face"], "electron_barrier_eV": 1.56, "hole_barrier_eV": 1.59, "hse06_band_gap_eV": 3.15, "interface_energy_J_per_m2": 1.62, "interface_energy_with_no_reservoir_J_per_m2": 1.76, "values_are": "means over the cells", "cells_without_a_result": 0, "barrier_standard_error_eV": 0.19, "barrier_standard_error_is": "from the 0.27 eV by which such a contact's cells usually scatter", "chemical_potentials_against_the_elements_eV": {"Ga": -0.65, "N": -0.65, "Ni": -0.28, "In": -0.19}, "cells": [{"contact_face": "(10-10)", "contact_strains_percent": [4.5, -3.1], "area_angstrom2": 70.4, "formula": "Ga72In38N72Ni22", "electron_barrier_eV": 1.63, "hole_barrier_eV": 1.52, "interface_energy_J_per_m2": 1.65, "rough_electron_barrier_at_the_opposite_face_eV": 0.86, "k_mesh": [6, 2, 1], "largest_force_eV_per_angstrom": 0.078, "relaxation_settled": true, "thickest_mixed_layer_angstrom": 0.0, "contact_atoms": 60, "contact_atoms_over_3.6_angstrom_from_the_semiconductors": 44, "structure_from_the_learned_potential": {"lattice_angstrom": [[4.783, 2.761, 0.0], [-6.377, 11.045, 0.0], [-2.039, -1.174, 39.406]], "species": ["In", "In", "In", "Ni", "Ni", "Ni", "In", "In", "In", "In", "Ni", "Ni", "In", "In", "In", "Ga", "Ga", "Ga", "Ga", "Ga", "Ga", "Ga", "N", "N", "Ga", "N", "N", "N", "N", "N", "N", "Ga", "Ga", "Ga", "Ga", "Ga", "Ga", "Ga", "Ga", "N", "N", "N", "N", "N", "N", "N", "N", "Ga", "Ga", "Ga", "Ga", "Ga", "Ga", "Ga", "Ga", "N", "N", "N", "N", "N", "N", "N", "N", "Ga", "Ga", "Ga", "Ga", "Ga", "Ga", "Ga", "Ga", "N", "N", "N", "N", "N", "N", "N", "N", "Ga", "Ga", "Ga", "Ga", "Ga", "Ga", "Ga", "Ga", "N", "N", "N", "N", "N", "N", "N", "N", "Ga", "Ga", "Ga", "Ga", "Ga", "Ga", "Ga", "Ga", "N", "N", "N", "N", "N", "N", "N", "N", "Ga", "Ga", "Ga", "Ga", "Ga", "Ga", "Ga", "Ga", "N", "N", "N", "N", "N", "N", "N", "N", "Ga", "Ga", "Ga", "Ga", "Ga", "Ga", "Ga", "Ga", "N", "N", "N", "N", "N", "N", "N", "N", "Ga", "Ga", "Ga", "Ga", "Ga", "Ga", "Ga", "Ga", "N", "N", "N", "N", "N", "N", "N", "N", "In", "Ni", "Ni", "In", "In", "In", "In", "In", "In", "Ni", "Ni", "Ni", "In", "In", "In", "Ni", "Ni", "Ni", "In", "In", "In", "In", "In", "In", "In", "In", "In", "Ni", "Ni", "Ni", "Ni", "Ni", "Ni", "In", "In", "In", "In", "In", "In", "In", "In", "In", "Ni", "Ni", "Ni"], "cartesian_positions_angstrom": [[-1.201, 10.352, -15.754], [0.873, 6.616, -15.634], [2.978, 2.968, -15.631], [-3.549, 8.999, -15.566], [0.736, 1.53, -15.535], [-1.491, 5.387, -15.537], [-1.645, 7.938, -13.979], [-3.512, 11.164, -13.964], [-0.136, 3.598, -14.204], [-4.606, 8.373, -13.3], [-0.152, 5.998, -13.26], [1.933, 2.387, -13.259], [-2.774, 5.194, -13.235], [-0.08, 0.523, -13.232], [2.142, 4.918, -12.965], [-0.002, 5.541, -10.832], [1.614, 2.744, -10.833], [-0.011, 11.033, -10.706], [4.773, 2.765, -10.636], [1.596, 8.265, -10.633], [-3.209, 11.065, -10.754], [-1.583, 8.249, -10.744], [0.036, 3.698, -10.085], [-3.169, 9.21, -10.126], [-1.572, 2.768, -10.519], [-1.614, 11.951, -10.08], [-0.019, 9.186, -10.078], [-1.591, 6.449, -10.047], [1.606, 0.913, -10.049], [1.582, 6.434, -9.994], [3.179, 3.668, -9.996], [0.021, 3.689, -8.106], [1.599, 0.923, -8.09], [-1.586, 6.44, -8.088], [1.583, 6.438, -8.051], [3.182, 3.668, -8.052], [-1.601, 11.958, -8.096], [-0.007, 9.197, -8.093], [-3.18, 9.206, -8.121], [-1.583, 2.763, -7.466], [-1.599, 8.284, -7.474], [-3.188, 11.035, -7.474], [-6.369, 11.033, -7.465], [-3.192, 5.529, -7.465], [0.006, 11.045, -7.497], [1.588, 2.753, -7.45], [-0.007, 5.515, -7.45], [-4.78, 8.284, -5.516], [-3.186, 11.041, -5.506], [-3.189, 5.526, -5.5], [-1.596, 8.286, -5.506], [-1.588, 2.763, -5.501], [-0.002, 5.52, -5.493], [0.004, -0.005, -5.501], [1.592, 2.758, -5.493], [-1.592, 11.959, -4.881], [-4.78, 11.96, -4.876], [-0.003, 9.207, -4.881], [-3.19, 9.201, -4.88], [1.595, 6.444, -4.878], [-1.596, 6.446, -4.876], [3.191, 3.68, -4.878], [0.001, 3.681, -4.87], [-1.594, 11.965, -2.917], [-4.783, 11.965, -2.917], [0.0, 9.204, -2.917], [-3.188, 9.204, -2.917], [1.594, 6.443, -2.917], [-1.594, 6.443, -2.917], [3.188, 3.682, -2.917], [0.0, 3.682, -2.917], [-4.783, 8.284, -2.277], [-3.188, 11.045, -2.277], [-3.188, 5.522, -2.277], [-1.594, 8.284, -2.277], [-1.594, 2.761, -2.277], [0.0, 5.522, -2.277], [0.0, 0.0, -2.277], [1.594, 2.761, -2.277], [-4.783, 8.284, -0.32], [-3.188, 11.045, -0.32], [-3.188, 5.522, -0.32], [-1.594, 8.284, -0.32], [-1.594, 2.761, -0.32], [0.0, 5.522, -0.32], [0.0, 0.0, -0.32], [1.594, 2.761, -0.32], [-1.594, 11.965, 0.32], [-4.783, 11.965, 0.32], [0.0, 9.204, 0.32], [-3.188, 9.204, 0.32], [1.594, 6.443, 0.32], [-1.594, 6.443, 0.32], [3.188, 3.682, 0.32], [0.0, 3.682, 0.32], [-1.594, 11.965, 2.277], [-4.783, 11.965, 2.277], [0.0, 9.204, 2.277], [-3.188, 9.204, 2.277], [1.594, 6.443, 2.277], [-1.594, 6.443, 2.277], [3.188, 3.682, 2.277], [0.0, 3.682, 2.277], [-4.783, 8.284, 2.917], [-3.188, 11.045, 2.917], [-3.188, 5.522, 2.917], [-1.594, 8.284, 2.917], [-1.594, 2.761, 2.917], [0.0, 5.522, 2.917], [0.0, 0.0, 2.917], [1.594, 2.761, 2.917], [-4.78, 8.288, 4.861], [-3.188, 11.049, 4.873], [-3.187, 5.523, 4.866], [-1.593, 8.286, 4.872], [-1.592, 2.764, 4.87], [0.002, 5.521, 4.87], [-0.0, 0.005, 4.867], [1.592, 2.767, 4.87], [-1.588, 11.97, 5.501], [-4.787, 11.972, 5.506], [0.004, 9.211, 5.5], [-3.192, 9.205, 5.504], [1.595, 6.443, 5.508], [-1.593, 6.44, 5.504], [3.186, 3.685, 5.509], [-0.002, 3.682, 5.521], [0.01, 9.222, 7.45], [-1.577, 11.972, 7.451], [-1.591, 6.432, 7.454], [1.583, 0.935, 7.458], [1.595, 6.442, 7.46], [3.185, 3.686, 7.461], [-3.199, 9.202, 7.458], [-0.002, 3.682, 7.481], [-1.584, 8.284, 8.04], [-3.187, 11.059, 8.04], [1.589, 8.281, 8.095], [4.775, 2.764, 8.099], [0.005, 5.525, 8.108], [3.182, 5.521, 8.121], [1.597, 2.77, 8.117], [-0.004, 11.047, 8.137], [-3.176, 11.076, 9.962], [-1.564, 8.284, 9.964], [1.578, 8.267, 10.054], [4.755, 2.763, 10.06], [0.017, 5.546, 10.064], [3.159, 5.508, 10.084], [1.621, 2.776, 10.077], [-4.776, 8.292, 10.139], [-3.14, 9.236, 10.574], [-1.608, 6.455, 10.608], [-4.783, 11.957, 10.61], [-0.004, 3.687, 10.655], [1.596, 6.444, 10.75], [-1.622, 11.976, 10.74], [-0.007, 9.182, 10.742], [3.19, 3.692, 10.769], [-2.318, 9.693, 12.545], [0.136, 8.869, 12.674], [-1.854, 12.243, 12.671], [-4.706, 11.724, 12.746], [-1.784, 6.593, 12.754], [-0.122, 3.671, 12.772], [1.525, 6.674, 13.063], [3.4, 3.528, 13.096], [-4.684, 8.368, 13.852], [-1.314, 2.925, 14.867], [-5.613, 10.554, 14.892], [-3.237, 6.529, 14.941], [-0.799, 8.127, 15.078], [-2.947, 11.788, 15.103], [1.236, 4.403, 15.163], [-0.903, 10.521, 16.326], [3.316, 3.182, 16.21], [1.229, 6.813, 16.218], [-3.291, 9.118, 16.383], [0.858, 1.748, 16.254], [-1.255, 5.408, 16.259], [-1.255, 12.806, 17.509], [3.0, 5.415, 17.525], [0.884, 9.071, 17.529], [-1.874, 9.97, 18.83], [2.36, 2.592, 18.74], [0.234, 6.272, 18.746], [-4.293, 8.573, 18.806], [-0.045, 1.209, 18.838], [-2.161, 4.879, 18.84], [-1.959, 12.387, 20.009], [2.289, 5.002, 20.024], [0.178, 8.68, 20.02], [-4.37, 10.988, 20.106], [-0.122, 3.61, 20.06], [-2.238, 7.295, 20.109], [4.053, 3.562, 21.326], [1.922, 7.251, 21.325], [-0.211, 10.928, 21.3], [-2.895, 11.858, 22.598], [1.329, 4.448, 22.517], [-0.744, 8.137, 22.603], [-5.356, 10.389, 22.686], [-1.116, 3.038, 22.626], [-3.246, 6.739, 22.677]]}, "structure_relaxed_in_r2scan": {"lattice_angstrom": [[4.783, 2.761, 0.0], [-6.377, 11.045, 0.0], [-1.992, -1.149, 39.558]], "species": ["In", "In", "In", "Ni", "Ni", "Ni", "In", "In", "In", "In", "Ni", "Ni", "In", "In", "In", "Ga", "Ga", "Ga", "Ga", "Ga", "Ga", "Ga", "N", "N", "Ga", "N", "N", "N", "N", "N", "N", "Ga", "Ga", "Ga", "Ga", "Ga", "Ga", "Ga", "Ga", "N", "N", "N", "N", "N", "N", "N", "N", "Ga", "Ga", "Ga", "Ga", "Ga", "Ga", "Ga", "Ga", "N", "N", "N", "N", "N", "N", "N", "N", "Ga", "Ga", "Ga", "Ga", "Ga", "Ga", "Ga", "Ga", "N", "N", "N", "N", "N", "N", "N", "N", "Ga", "Ga", "Ga", "Ga", "Ga", "Ga", "Ga", "Ga", "N", "N", "N", "N", "N", "N", "N", "N", "Ga", "Ga", "Ga", "Ga", "Ga", "Ga", "Ga", "Ga", "N", "N", "N", "N", "N", "N", "N", "N", "Ga", "Ga", "Ga", "Ga", "Ga", "Ga", "Ga", "Ga", "N", "N", "N", "N", "N", "N", "N", "N", "Ga", "Ga", "Ga", "Ga", "Ga", "Ga", "Ga", "Ga", "N", "N", "N", "N", "N", "N", "N", "N", "Ga", "Ga", "Ga", "Ga", "Ga", "Ga", "Ga", "Ga", "N", "N", "N", "N", "N", "N", "N", "N", "In", "Ni", "Ni", "In", "In", "In", "In", "In", "In", "Ni", "Ni", "Ni", "In", "In", "In", "Ni", "Ni", "Ni", "In", "In", "In", "In", "In", "In", "In", "In", "In", "Ni", "Ni", "Ni", "Ni", "Ni", "Ni", "In", "In", "In", "In", "In", "In", "In", "In", "In", "Ni", "Ni", "Ni"], "cartesian_positions_angstrom": [[-1.223, 10.339, -15.784], [0.83, 6.618, -15.688], [2.956, 2.934, -15.685], [-3.573, 8.986, -15.597], [0.667, 1.532, -15.606], [-1.532, 5.338, -15.609], [-1.691, 7.952, -13.941], [-3.52, 11.126, -13.926], [-0.058, 3.652, -14.354], [-4.655, 8.35, -13.326], [-0.164, 6.022, -13.254], [1.941, 2.373, -13.256], [-2.731, 5.124, -13.249], [-0.119, 0.6, -13.248], [2.092, 4.892, -12.888], [-0.008, 5.555, -10.823], [1.619, 2.737, -10.824], [-0.014, 11.036, -10.748], [4.776, 2.776, -10.659], [1.604, 8.269, -10.659], [-3.206, 11.067, -10.756], [-1.584, 8.257, -10.745], [0.035, 3.702, -10.084], [-3.173, 9.213, -10.123], [-1.573, 2.773, -10.526], [-1.608, 11.963, -10.087], [-0.008, 9.192, -10.085], [-1.592, 6.453, -10.042], [1.606, 0.916, -10.044], [1.58, 6.443, -9.991], [3.182, 3.668, -9.992], [0.02, 3.692, -8.108], [1.601, 0.923, -8.091], [-1.588, 6.446, -8.089], [1.584, 6.444, -8.054], [3.185, 3.671, -8.054], [-1.599, 11.963, -8.11], [-0.004, 9.201, -8.108], [-3.18, 9.209, -8.129], [-1.583, 2.767, -7.461], [-1.597, 8.291, -7.472], [-3.183, 11.039, -7.472], [-6.368, 11.035, -7.461], [-3.192, 5.534, -7.46], [0.006, 11.048, -7.498], [1.588, 2.756, -7.447], [-0.007, 5.519, -7.446], [-4.78, 8.285, -5.522], [-3.186, 11.041, -5.509], [-3.191, 5.528, -5.501], [-1.596, 8.288, -5.509], [-1.589, 2.764, -5.501], [-0.003, 5.52, -5.494], [0.004, -0.006, -5.502], [1.591, 2.759, -5.494], [-1.591, 11.96, -4.88], [-4.778, 11.961, -4.875], [-0.003, 9.209, -4.88], [-3.191, 9.203, -4.88], [1.596, 6.445, -4.877], [-1.595, 6.448, -4.875], [3.192, 3.681, -4.877], [0.002, 3.682, -4.868], [-1.594, 11.965, -2.917], [-4.783, 11.965, -2.917], [0.0, 9.204, -2.917], [-3.188, 9.204, -2.917], [1.594, 6.443, -2.917], [-1.594, 6.443, -2.917], [3.188, 3.682, -2.917], [0.0, 3.682, -2.917], [-4.783, 8.284, -2.277], [-3.188, 11.045, -2.277], [-3.188, 5.522, -2.277], [-1.594, 8.284, -2.277], [-1.594, 2.761, -2.277], [0.0, 5.522, -2.277], [0.0, 0.0, -2.277], [1.594, 2.761, -2.277], [-4.783, 8.284, -0.32], [-3.188, 11.045, -0.32], [-3.188, 5.522, -0.32], [-1.594, 8.284, -0.32], [-1.594, 2.761, -0.32], [0.0, 5.522, -0.32], [0.0, 0.0, -0.32], [1.594, 2.761, -0.32], [-1.594, 11.965, 0.32], [-4.783, 11.965, 0.32], [0.0, 9.204, 0.32], [-3.188, 9.204, 0.32], [1.594, 6.443, 0.32], [-1.594, 6.443, 0.32], [3.188, 3.682, 0.32], [0.0, 3.682, 0.32], [-1.594, 11.965, 2.277], [-4.783, 11.965, 2.277], [0.0, 9.204, 2.277], [-3.188, 9.204, 2.277], [1.594, 6.443, 2.277], [-1.594, 6.443, 2.277], [3.188, 3.682, 2.277], [0.0, 3.682, 2.277], [-4.783, 8.284, 2.917], [-3.188, 11.045, 2.917], [-3.188, 5.522, 2.917], [-1.594, 8.284, 2.917], [-1.594, 2.761, 2.917], [0.0, 5.522, 2.917], [0.0, 0.0, 2.917], [1.594, 2.761, 2.917], [-4.783, 8.285, 4.864], [-3.191, 11.044, 4.875], [-3.192, 5.521, 4.868], [-1.597, 8.284, 4.874], [-1.597, 2.76, 4.87], [-0.002, 5.519, 4.869], [-0.004, -0.001, 4.869], [1.589, 2.762, 4.869], [-1.591, 11.965, 5.5], [-4.789, 11.968, 5.5], [0.0, 9.209, 5.498], [-3.194, 9.202, 5.505], [1.591, 6.441, 5.5], [-1.596, 6.439, 5.497], [3.184, 3.68, 5.501], [-0.004, 3.68, 5.506], [0.002, 9.217, 7.451], [-1.584, 11.964, 7.453], [-1.6, 6.43, 7.449], [1.578, 0.926, 7.453], [1.586, 6.438, 7.454], [3.18, 3.678, 7.454], [-3.204, 9.197, 7.464], [-0.008, 3.678, 7.463], [-1.59, 8.278, 8.043], [-3.193, 11.053, 8.044], [1.582, 8.277, 8.084], [4.769, 2.757, 8.088], [-0.006, 5.518, 8.09], [3.179, 5.518, 8.091], [1.587, 2.762, 8.097], [-0.009, 11.042, 8.14], [-3.191, 11.07, 9.975], [-1.575, 8.27, 9.974], [1.565, 8.262, 10.044], [4.746, 2.748, 10.05], [-0.007, 5.528, 10.048], [3.153, 5.501, 10.05], [1.596, 2.759, 10.058], [-4.791, 8.281, 10.145], [-3.152, 9.226, 10.585], [-1.621, 6.443, 10.61], [-4.798, 11.945, 10.612], [-0.019, 3.674, 10.645], [1.584, 6.424, 10.692], [-1.632, 11.972, 10.733], [-0.014, 9.172, 10.731], [3.168, 3.686, 10.709], [-2.344, 9.684, 12.546], [0.113, 8.811, 12.673], [-1.904, 12.257, 12.676], [-4.792, 11.754, 12.768], [-1.805, 6.524, 12.772], [-0.11, 3.663, 12.774], [1.504, 6.609, 12.963], [3.321, 3.542, 12.994], [-4.756, 8.314, 13.818], [-1.295, 2.897, 14.91], [-5.394, 10.473, 15.025], [-3.185, 6.732, 15.051], [-0.71, 8.124, 15.108], [-2.901, 11.87, 15.119], [1.241, 4.406, 15.232], [-0.867, 10.551, 16.345], [3.306, 3.179, 16.339], [1.207, 6.792, 16.362], [-3.265, 9.159, 16.387], [0.873, 1.724, 16.292], [-1.274, 5.419, 16.279], [-1.24, 12.805, 17.578], [3.027, 5.431, 17.572], [0.893, 9.093, 17.58], [-1.861, 9.976, 18.868], [2.382, 2.593, 18.82], [0.242, 6.286, 18.822], [-4.276, 8.581, 18.894], [-0.032, 1.227, 18.91], [-2.146, 4.885, 18.905], [-1.931, 12.381, 20.091], [2.321, 5.023, 20.096], [0.188, 8.71, 20.093], [-4.352, 11.002, 20.18], [-0.1, 3.624, 20.129], [-2.218, 7.304, 20.174], [4.077, 3.56, 21.406], [1.932, 7.277, 21.402], [-0.182, 10.945, 21.401], [-2.863, 11.861, 22.68], [1.339, 4.457, 22.585], [-0.729, 8.163, 22.672], [-5.32, 10.401, 22.782], [-1.093, 3.054, 22.664], [-3.221, 6.763, 22.776]]}}, {"contact_face": "(0001)", "contact_strains_percent": [-3.8, -3.8], "area_angstrom2": 61.6, "formula": "Ga63In31N63Ni16", "electron_barrier_eV": 1.5, "hole_barrier_eV": 1.65, "interface_energy_J_per_m2": 1.6, "rough_electron_barrier_at_the_opposite_face_eV": 0.72, "k_mesh": [4, 4, 1], "largest_force_eV_per_angstrom": 0.114, "relaxation_settled": true, "thickest_mixed_layer_angstrom": 0.0, "contact_atoms": 47, "contact_atoms_over_3.6_angstrom_from_the_semiconductors": 36, "structure_from_the_learned_potential": {"lattice_angstrom": [[6.377, 5.523, 0.0], [-7.971, 2.761, 0.0], [-3.335, 0.261, 37.958]], "species": ["Ni", "Ni", "Ni", "Ni", "In", "In", "In", "In", "In", "In", "In", "In", "N", "Ga", "Ga", "Ga", "Ga", "N", "N", "N", "N", "Ga", "N", "Ga", "N", "Ga", "Ga", "Ga", "Ga", "Ga", "Ga", "Ga", "N", "N", "N", "N", "N", "N", "N", "Ga", "Ga", "Ga", "Ga", "Ga", "Ga", "Ga", "Ga", "N", "N", "N", "N", "N", "N", "N", "Ga", "Ga", "Ga", "Ga", "Ga", "Ga", "Ga", "N", "N", "N", "N", "N", "N", "N", "Ga", "Ga", "Ga", "Ga", "Ga", "Ga", "Ga", "N", "N", "N", "N", "N", "N", "N", "Ga", "Ga", "Ga", "Ga", "Ga", "Ga", "Ga", "N", "N", "N", "N", "N", "N", "N", "Ga", "Ga", "Ga", "Ga", "Ga", "Ga", "Ga", "N", "N", "N", "N", "N", "N", "N", "Ga", "Ga", "Ga", "Ga", "Ga", "Ga", "Ga", "N", "N", "N", "N", "N", "N", "N", "Ga", "Ga", "Ga", "Ga", "Ga", "Ga", "Ga", "N", "N", "N", "N", "N", "N", "N", "In", "In", "In", "In", "In", "In", "In", "Ni", "Ni", "Ni", "Ni", "In", "In", "In", "In", "Ni", "Ni", "Ni", "Ni", "In", "In", "In", "In", "In", "In", "In", "In", "Ni", "Ni", "Ni", "Ni", "In", "In", "In", "In"], "cartesian_positions_angstrom": [[-2.4, 1.387, -15.895], [0.831, 4.12, -15.895], [-6.392, 2.715, -15.903], [-3.187, 5.502, -15.866], [0.007, 1.82, -14.9], [3.202, 4.653, -14.816], [-4.047, 3.168, -14.843], [-0.739, 5.928, -14.816], [0.859, 4.026, -13.16], [-6.479, 2.748, -13.157], [-3.191, 5.477, -13.285], [-2.331, 1.486, -13.158], [-1.549, 0.88, -10.013], [1.571, 2.802, -10.699], [-4.829, 2.772, -10.734], [-3.186, 5.518, -10.694], [0.012, 5.471, -10.726], [-3.211, 3.653, -10.081], [3.182, 3.709, -10.085], [1.595, 6.438, -10.11], [-0.051, 3.658, -10.015], [-1.62, 2.711, -10.696], [-6.367, 3.733, -10.012], [3.226, 5.552, -10.732], [-1.562, 6.43, -10.083], [0.055, -0.004, -10.692], [-3.196, 3.667, -8.097], [3.184, 3.69, -8.099], [-6.373, 3.694, -8.061], [-0.016, 3.672, -8.061], [1.594, 6.438, -8.11], [-1.583, 6.436, -8.098], [-1.607, 2.75, -7.457], [3.185, 5.524, -7.474], [0.013, -0.013, -7.456], [0.005, 5.519, -7.474], [1.595, 2.772, -7.458], [-4.785, 2.75, -7.473], [-3.19, 5.518, -7.492], [-1.58, 0.905, -8.062], [-4.782, 2.756, -5.503], [-3.188, 5.521, -5.513], [-1.599, 2.759, -5.493], [0.002, 5.522, -5.504], [0.003, -0.006, -5.493], [1.597, 2.763, -5.495], [3.186, 5.522, -5.505], [-6.375, 3.68, -4.878], [3.192, 3.681, -4.88], [-3.192, 3.682, -4.88], [-1.595, 6.436, -4.879], [-1.595, 0.915, -4.878], [-0.002, 3.68, -4.878], [1.594, 6.44, -4.877], [-6.377, 3.682, -2.917], [3.188, 3.682, -2.917], [-3.188, 3.682, -2.917], [-1.594, 6.443, -2.917], [-1.594, 0.92, -2.917], [0.0, 3.682, -2.917], [1.594, 6.443, -2.917], [-4.783, 2.761, -2.277], [-3.188, 5.522, -2.277], [-1.594, 2.761, -2.277], [0.0, 5.522, -2.277], [0.0, 0.0, -2.277], [1.594, 2.761, -2.277], [3.188, 5.522, -2.277], [-4.783, 2.761, -0.32], [-3.188, 5.522, -0.32], [-1.594, 2.761, -0.32], [0.0, 5.522, -0.32], [0.0, 0.0, -0.32], [1.594, 2.761, -0.32], [3.188, 5.522, -0.32], [-6.377, 3.682, 0.32], [3.188, 3.682, 0.32], [-3.188, 3.682, 0.32], [-1.594, 6.443, 0.32], [-1.594, 0.92, 0.32], [0.0, 3.682, 0.32], [1.594, 6.443, 0.32], [-6.377, 3.682, 2.277], [3.188, 3.682, 2.277], [-3.188, 3.682, 2.277], [-1.594, 6.443, 2.277], [-1.594, 0.92, 2.277], [0.0, 3.682, 2.277], [1.594, 6.443, 2.277], [-4.783, 2.761, 2.917], [-3.188, 5.522, 2.917], [-1.594, 2.761, 2.917], [0.0, 5.522, 2.917], [0.0, 0.0, 2.917], [1.594, 2.761, 2.917], [3.188, 5.522, 2.917], [-4.782, 2.764, 4.867], [-3.188, 5.526, 4.869], [-1.594, 2.764, 4.868], [0.002, 5.525, 4.869], [0.001, 0.003, 4.867], [1.596, 2.764, 4.872], [3.19, 5.525, 4.865], [-6.377, 3.681, 5.51], [3.191, 3.688, 5.511], [-3.19, 3.683, 5.508], [-1.593, 6.446, 5.506], [-1.595, 0.921, 5.508], [-0.002, 3.684, 5.508], [1.598, 6.445, 5.508], [1.605, 6.446, 7.456], [-1.594, 6.451, 7.455], [-1.6, 0.921, 7.458], [-3.191, 3.682, 7.458], [-0.005, 3.686, 7.459], [-6.378, 3.678, 7.461], [3.196, 3.695, 7.463], [1.598, 2.764, 8.072], [-3.183, 5.522, 8.091], [0.006, 5.535, 8.087], [-1.599, 2.757, 8.096], [-0.009, 0.006, 8.107], [-4.784, 2.758, 8.108], [3.188, 5.532, 8.131], [1.614, 2.774, 10.004], [0.011, 5.562, 10.027], [-3.174, 5.515, 10.038], [-1.612, 2.735, 10.047], [-4.775, 2.753, 10.062], [-0.03, 0.013, 10.06], [3.195, 5.539, 10.103], [-0.004, 3.693, 10.577], [3.197, 3.677, 10.65], [-6.381, 3.696, 10.635], [-1.585, 6.452, 10.676], [-3.186, 3.673, 10.683], [1.59, 6.443, 10.76], [-1.593, 0.933, 10.775], [-0.035, 3.76, 12.686], [-6.444, 3.738, 12.784], [3.33, 3.617, 12.837], [-1.63, 6.444, 12.888], [-3.129, 3.713, 12.916], [1.457, 6.612, 13.016], [-1.662, 0.773, 13.104], [1.493, 2.946, 14.407], [-0.066, 5.176, 14.776], [-3.292, 2.009, 14.878], [0.494, 0.663, 15.089], [-4.899, 3.984, 15.598], [-0.914, 2.718, 15.592], [-1.894, 6.642, 15.82], [2.392, 5.13, 15.611], [-2.559, 4.329, 16.678], [1.453, 2.962, 16.761], [0.671, 7.121, 16.465], [4.669, 5.887, 16.592], [-3.385, 2.055, 17.618], [0.677, 0.668, 17.694], [-0.12, 4.871, 17.626], [3.839, 3.463, 17.681], [-2.526, 4.365, 19.313], [1.442, 3.01, 19.351], [0.661, 7.132, 19.301], [4.625, 5.778, 19.301], [-3.34, 2.079, 20.38], [0.659, 0.688, 20.398], [-0.149, 4.848, 20.409], [3.848, 3.472, 20.423], [-4.922, 3.935, 21.211], [-0.934, 2.53, 21.212], [-1.738, 6.682, 21.19], [2.233, 5.3, 21.22]]}, "structure_relaxed_in_r2scan": {"lattice_angstrom": [[6.377, 5.523, 0.0], [-7.971, 2.761, 0.0], [-3.345, 0.265, 38.023]], "species": ["Ni", "Ni", "Ni", "Ni", "In", "In", "In", "In", "In", "In", "In", "In", "N", "Ga", "Ga", "Ga", "Ga", "N", "N", "N", "N", "Ga", "N", "Ga", "N", "Ga", "Ga", "Ga", "Ga", "Ga", "Ga", "Ga", "N", "N", "N", "N", "N", "N", "N", "Ga", "Ga", "Ga", "Ga", "Ga", "Ga", "Ga", "Ga", "N", "N", "N", "N", "N", "N", "N", "Ga", "Ga", "Ga", "Ga", "Ga", "Ga", "Ga", "N", "N", "N", "N", "N", "N", "N", "Ga", "Ga", "Ga", "Ga", "Ga", "Ga", "Ga", "N", "N", "N", "N", "N", "N", "N", "Ga", "Ga", "Ga", "Ga", "Ga", "Ga", "Ga", "N", "N", "N", "N", "N", "N", "N", "Ga", "Ga", "Ga", "Ga", "Ga", "Ga", "Ga", "N", "N", "N", "N", "N", "N", "N", "Ga", "Ga", "Ga", "Ga", "Ga", "Ga", "Ga", "N", "N", "N", "N", "N", "N", "N", "Ga", "Ga", "Ga", "Ga", "Ga", "Ga", "Ga", "N", "N", "N", "N", "N", "N", "N", "In", "In", "In", "In", "In", "In", "In", "Ni", "Ni", "Ni", "Ni", "In", "In", "In", "In", "Ni", "Ni", "Ni", "Ni", "In", "In", "In", "In", "In", "In", "In", "In", "Ni", "Ni", "Ni", "Ni", "In", "In", "In", "In"], "cartesian_positions_angstrom": [[-2.387, 1.37, -15.897], [0.808, 4.113, -15.9], [-6.371, 2.737, -15.946], [-3.176, 5.497, -15.903], [0.028, 1.802, -14.836], [3.207, 4.641, -14.843], [-4.025, 3.182, -14.854], [-0.72, 5.95, -14.843], [0.863, 4.068, -13.126], [-6.448, 2.681, -13.128], [-3.178, 5.504, -13.304], [-2.405, 1.468, -13.124], [-1.534, 0.878, -10.022], [1.565, 2.823, -10.714], [-4.838, 2.767, -10.722], [-3.189, 5.521, -10.732], [0.019, 5.47, -10.733], [-3.224, 3.661, -10.084], [3.187, 3.719, -10.089], [1.597, 6.438, -10.092], [-0.069, 3.654, -10.019], [-1.637, 2.711, -10.713], [-6.368, 3.755, -10.021], [3.229, 5.562, -10.741], [-1.561, 6.424, -10.088], [0.067, -0.007, -10.704], [-3.199, 3.673, -8.109], [3.186, 3.695, -8.113], [-6.374, 3.706, -8.071], [-0.023, 3.672, -8.072], [1.595, 6.441, -8.106], [-1.582, 6.438, -8.11], [-1.613, 2.751, -7.454], [3.19, 5.526, -7.47], [0.017, -0.011, -7.456], [0.004, 5.52, -7.47], [1.595, 2.782, -7.455], [-4.787, 2.757, -7.47], [-3.189, 5.522, -7.491], [-1.574, 0.906, -8.073], [-4.783, 2.76, -5.506], [-3.189, 5.522, -5.518], [-1.601, 2.759, -5.498], [0.001, 5.523, -5.506], [0.005, -0.005, -5.498], [1.596, 2.768, -5.498], [3.188, 5.523, -5.507], [-6.375, 3.684, -4.876], [3.193, 3.683, -4.878], [-3.192, 3.685, -4.878], [-1.595, 6.438, -4.878], [-1.593, 0.917, -4.876], [-0.003, 3.682, -4.876], [1.595, 6.443, -4.877], [-6.377, 3.682, -2.917], [3.188, 3.682, -2.917], [-3.188, 3.682, -2.917], [-1.594, 6.443, -2.917], [-1.594, 0.92, -2.917], [0.0, 3.682, -2.917], [1.594, 6.443, -2.917], [-4.783, 2.761, -2.277], [-3.188, 5.522, -2.277], [-1.594, 2.761, -2.277], [0.0, 5.522, -2.277], [0.0, 0.0, -2.277], [1.594, 2.761, -2.277], [3.188, 5.522, -2.277], [-4.783, 2.761, -0.32], [-3.188, 5.522, -0.32], [-1.594, 2.761, -0.32], [0.0, 5.522, -0.32], [0.0, 0.0, -0.32], [1.594, 2.761, -0.32], [3.188, 5.522, -0.32], [-6.377, 3.682, 0.32], [3.188, 3.682, 0.32], [-3.188, 3.682, 0.32], [-1.594, 6.443, 0.32], [-1.594, 0.92, 0.32], [0.0, 3.682, 0.32], [1.594, 6.443, 0.32], [-6.377, 3.682, 2.277], [3.188, 3.682, 2.277], [-3.188, 3.682, 2.277], [-1.594, 6.443, 2.277], [-1.594, 0.92, 2.277], [0.0, 3.682, 2.277], [1.594, 6.443, 2.277], [-4.783, 2.761, 2.917], [-3.188, 5.522, 2.917], [-1.594, 2.761, 2.917], [0.0, 5.522, 2.917], [0.0, 0.0, 2.917], [1.594, 2.761, 2.917], [3.188, 5.522, 2.917], [-4.782, 2.762, 4.87], [-3.187, 5.524, 4.872], [-1.594, 2.762, 4.87], [0.002, 5.524, 4.871], [0.001, 0.002, 4.869], [1.596, 2.763, 4.875], [3.191, 5.524, 4.867], [-6.376, 3.681, 5.506], [3.192, 3.687, 5.507], [-3.189, 3.682, 5.504], [-1.592, 6.446, 5.502], [-1.594, 0.921, 5.504], [-0.001, 3.684, 5.504], [1.599, 6.444, 5.504], [1.606, 6.446, 7.456], [-1.59, 6.45, 7.455], [-1.597, 0.921, 7.457], [-3.188, 3.678, 7.458], [-0.002, 3.686, 7.458], [-6.377, 3.678, 7.461], [3.198, 3.695, 7.464], [1.6, 2.765, 8.063], [-3.178, 5.521, 8.08], [0.009, 5.535, 8.082], [-1.594, 2.756, 8.09], [-0.006, 0.004, 8.1], [-4.782, 2.758, 8.102], [3.192, 5.534, 8.123], [1.614, 2.775, 10.003], [0.016, 5.558, 10.03], [-3.172, 5.51, 10.031], [-1.608, 2.736, 10.049], [-4.775, 2.752, 10.063], [-0.026, 0.012, 10.061], [3.202, 5.541, 10.102], [0.001, 3.696, 10.582], [3.204, 3.677, 10.631], [-6.381, 3.7, 10.63], [-1.583, 6.449, 10.668], [-3.184, 3.672, 10.673], [1.595, 6.443, 10.758], [-1.586, 0.931, 10.773], [-0.047, 3.733, 12.695], [-6.418, 3.729, 12.782], [3.32, 3.622, 12.814], [-1.635, 6.433, 12.873], [-3.129, 3.726, 12.914], [1.475, 6.633, 13.018], [-1.659, 0.773, 13.131], [1.508, 2.939, 14.417], [-0.044, 5.239, 14.762], [-3.289, 2.006, 14.902], [0.468, 0.658, 15.108], [-4.908, 3.965, 15.604], [-0.921, 2.743, 15.587], [-1.916, 6.621, 15.813], [2.387, 5.142, 15.623], [-2.582, 4.312, 16.693], [1.441, 2.954, 16.747], [0.648, 7.103, 16.496], [4.67, 5.88, 16.605], [-3.372, 2.051, 17.658], [0.671, 0.662, 17.72], [-0.138, 4.85, 17.66], [3.838, 3.461, 17.691], [-2.551, 4.358, 19.342], [1.434, 3.003, 19.356], [0.656, 7.128, 19.324], [4.612, 5.77, 19.329], [-3.347, 2.075, 20.483], [0.651, 0.684, 20.457], [-0.15, 4.851, 20.456], [3.84, 3.464, 20.472], [-4.932, 3.925, 21.264], [-0.941, 2.546, 21.256], [-1.742, 6.677, 21.237], [2.238, 5.3, 21.267]]}}], "notes_on_the_results": {"notes": ["the search could add or remove atoms at the chemical potentials given, as if from a reservoir, and the interface energy includes what that gained; had the two crystals been their only source, with pure elements left over, the same cells would give 1.76 J/m², or less if those elements reacted in turn"]}, "run_times": ["structure search with the learned potential PET-MAD, 2 runs (173 to 204 atoms): 789 to 894 s each on 16 vCPUs (AMD EPYC).", "r²SCAN relaxation in our DFT code, 2 runs (173 to 204 atoms): 231 to 372 s each on 16 vCPUs (AMD EPYC).", "r²SCAN single point in our DFT code (204 atoms): 2,063 s on 16 vCPUs (AMD EPYC).", "r²SCAN single point in our DFT code (173 atoms): 231 s on 16 vCPUs (AMD EPYC)."]}